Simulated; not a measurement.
{"formula": "SiC", "space_group": "P6_3mc", "property": "point defect", "of": {"defect": "O on C's site", "site": ["C", "2b", "1/3", "2/3", 0.4381]}, "method": {"name": "DD-RSH-CAM supercell at one k-point, with the atoms relaxed from where r²SCAN left them after a search in PBEsol, and corrected for its size, with r²SCAN's changes of energy in a larger supercell of 184 atoms", "program": "VASP 6.6.1, with our DFT code for the band gap and the permittivities, and pydefect 0.10.1 for the correction", "known_error": "This sort of defect wasn't checked systematically, but donors' levels deeper than 0.1 eV were 0.4 eV from measured ones on average, and anion vacancies' 0.2 eV; those tests had no larger supercell and no relaxation in the hybrid. This method failed a later check on impurities of many sorts, though it would have passed without the cases in Ge. It missed 6 of 24 measured levels, and we allowed at most a fifth. With each missed one put at a band edge, it was off by 19% of the gap on average, and a guess of mid-gap by 28%. That leaves out 82 more, which it hadn't settled or hadn't been run for. Of the 17 in hosts other than Ge it missed 3, and was off by 14%, against that guess's 25%."}, "notes": ["Only the nearest neighbours are listed, so longer bonds may be left out. An element's sites are numbered in the order in which the structure lists them.", "The remaining notes are on the crystal's structure and ground state.", "A crystal with this formula and space group has been made, but this one began from another, predicted structure, and needn't have the same arrangement of atoms.", "The gap in r²SCAN is typically 20 to 30% too narrow, by our tests."], "caution": "Some of these results are doubtful; see the notes after them.", "structure": {"cell": {"a": 3.078, "c": 10.076}, "sites": [["Si", "2a", 0, 0, 0], ["Si", "2b", "1/3", "2/3", 0.2501], ["C", "2a", 0, 0, 0.1874], ["C", "2b", "1/3", "2/3", 0.4381]], "relaxed_in": "r²SCAN", "starting_structure": "a calculated one from the Alexandria database"}, "values": {"host_band_gap_eV": 3.36, "stable_charges": [2, 1, 0], "further_charges_may_be_stable": true, "transition_levels": [{"charges": "+2/+1", "above_valence_band_eV": 2.18, "below_conduction_band_eV": 1.18}, {"charges": "+1/0", "above_valence_band_eV": 2.64, "below_conduction_band_eV": 0.72}], "capture_of_a_carrier": {"charge_before": 1, "captures": "hole", "zero_phonon_line_eV": 2.18, "relaxation_energy_eV": 0.5, "mean_phonon_energy_meV": 72, "huang_rhys_factor": 6.9, "classical_barrier_to_nonradiative_capture_eV": 1.43, "emission_peak_if_radiative_eV": 1.68, "emission_width_at_300_K_eV": 0.47}}, "ground_state": {"method": "r²SCAN", "program": "our DFT code", "energy_above_hull_meV_per_atom": 0, "magnetic_order": "none"}, "notes_on_the_results": {"notes": ["Charges from +2 to 0 were calculated, in a supercell of 96 atoms whose images lie 10.1 Å apart. There, at one mean-value k-point, away from Γ, VASP relaxed 20 defect structures with PBEsol, and then, with r²SCAN, the best at each charge that the defect held. A relaxation stops, often at its first step in the second functional, once it is predicted to gain under 4 meV more in the first or 8 meV in the second, and that gain is counted. One that runs out of steps may have up to 50 meV left. The size correction (after Kumagai and Oba) uses a static permittivity of 9.8 to 10.4 by axis. Each of two sites of C had its own search through the charges. The numbers here are for the site C2, on which the defect costs least in r²SCAN, to within 0.05 eV, at a charge of 0.", "VASP then relaxed the perfect cell and three of the defect's structures in DD-RSH-CAM, on the same lattice. The perfect cell's atoms hardly moved. The valence-band top is the perfect cell's highest level, moved by r²SCAN's step from its k-point to the true top, and the gap of 3.4 eV is DD-RSH-CAM's by our DFT code. DD-RSH-CAM's share of exact exchange falls from 100% at short range to 15% at long range, which is the inverse of the crystal's electronic permittivity, and is half way between at 0.3 Å.", "With r²SCAN, VASP also relaxed the states that are stable or nearly so in a larger supercell, of 184 atoms whose images lie 13.0 Å apart, and corrected them likewise. That changed their energies by −0.04 eV at +2, 0.00 eV at +1 and +0.01 eV at 0. DD-RSH-CAM wasn't run in that cell, and its energies at those charges are given the same changes.", "As the Fermi level rises through the gap, the defect's charge goes from +2 to +1, then 0. (+2/+1) lies 2.18 eV above the valence-band top and 1.18 eV below the conduction-band bottom. (+1/0) lies 2.64 eV above the valence-band top and 0.72 eV below the conduction-band bottom. No negative state was found to be stable in the gap.", "Counting from the valence-band top, the study from r²SCAN's energies, in HSE06's gap of 3.1 eV, has (+2/+1) at 2.17 eV; (+1/0) at 2.65 eV. That puts (+2/+1) 0.98 eV and (+1/0) 0.49 eV below HSE06's conduction-band bottom.", "At a charge of +2, it has 4 Si at 1.98 to 2.01 Å, where C had 4 Si at 1.89 Å. At a charge of +1, with one unpaired electron and 51% of the atoms' spin on one Si, it has 3 Si at 1.84 Å, where C had 4 Si at 1.89 Å, and lies 0.4 Å off the site. At a charge of 0, it has 3 Si at 1.76 to 1.84 Å, where C had 4 Si at 1.89 Å, and lies 0.7 Å off the site.", "The defect's own relaxation in DD-RSH-CAM gained 0.00 eV at +2, 0.02 eV at +1 and 0.02 eV at 0.", "At a charge of +1 the defect can capture a hole from the valence-band top, which frees 2.18 eV. The atoms then move, by 2.2 amu^½ Å in mass-weighted distance, and give 0.50 eV to phonons, so the emission peaks at 1.68 eV. Of that relaxation, 0.09 eV is the correction for the cell's size, mostly for the ions' polarisation beyond it. The motion and its forces are only those within the cell. By the forces that set off that motion, the phonons' mean energy is 72 meV, and so the Huang–Rhys factor is 6.9. That makes the band 0.44 eV wide at half its height in the cold, and 0.47 eV at 300 K. The two states' parabolas cross 1.4 eV up, which is the classical barrier to capture without light. Any error in DD-RSH-CAM's gap passes into these energies. Stiff modes rule the phonons' mean energy, so the Huang–Rhys factor is a lower bound. This hybrid's light wasn't checked against measurement.", "No run was made at a negative charge, since the search stops where PBEsol shows no level of the defect's own for more electrons, so such a state isn't ruled out.", "The levels on the other site are only for information, and are from r²SCAN's energies in the first supercell, counted from HSE06's valence-band top. On C1 it costs 0.10 eV more in mid-gap, and has (+2/+1) at 2.15 eV; (+1/0) at 2.48 eV.", "The remaining notes are on the crystal's structure and ground state.", "Another structure of this formula is level with the crystal within the error of its estimate. The estimate rests on a stored DFT result in VASP's r²SCAN, shifted by a fit to the scale of our DFT code's r²SCAN. Only the shift depends on a structure that a learned potential relaxed."]}, "run_times": {"this_property": ["Our DFT code, r²SCAN DFPT permittivity and Born charges with their ground state (8 atoms, 192 k-points, 192-point k-mesh for the density and further k-points of its own for the field's response): 10 s on 4 vCPUs (AMD EPYC).", "Our DFT code, RPA@r²SCAN dielectric matrix at one q-point with its ground state (8 atoms, 9 k-points, 742 empty bands, 150 eV screening cutoff): 9 s on 4 vCPUs (AMD EPYC).", "Our DFT code, DD-RSH-CAM single point (8 atoms, 192 k-points): 10 s on 16 vCPUs (AMD EPYC).", "Our DFT code, DD-RSH-CAM's screened stand-in single point with band energies (8 atoms, 192 k-points, bands at 2 k-points): 21 s on 16 vCPUs (AMD EPYC).", "Our DFT code, r²SCAN single point (8 atoms, 192 k-points): 10 s on 4 vCPUs (Intel Xeon).", "Our DFT code, HSE06 single point with band energies (8 atoms, 192 k-points, bands at 2 k-points): 10 s on 16 vCPUs (Intel Xeon).", "Our DFT code, r²SCAN single point with band energies (8 atoms, 300 k-points, bands at 4 k-points): 7 s on 4 vCPUs (Intel Xeon).", "Our DFT code, r²SCAN DFPT Γ-point phonons, permittivity and Born charges with their ground state (8 atoms, 192 k-points, 192-point k-mesh for the density and further k-points of its own for the field's response): 13 s on 16 vCPUs (Intel Xeon).", "pydefect, finite-size charge corrections, 18 runs: 2 to 4 s each on 4 vCPUs (AMD EPYC), summing to 40 s.", "Its runs, timed or not, include those on the perfect crystal, and the semilocal search for the defect's structures."]}}